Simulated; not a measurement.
{"formula": "Na2AgPaS4", "space_group": "P2/m", "property": "refractive index and optical absorption", "method": {"name": "r²SCAN by independent particles, moved to HSE06's gap, without excitons, local fields, phonons or spin–orbit coupling", "program": "dft", "known_error": "In our tests on 54 crystals with direct gaps over 1.2 eV, it missed the refractive index measured below the gap by 3% on average, while Abbe numbers were about a quarter too high, and absorption near the edge was often only half the measured."}, "notes": ["The onsets share the error of HSE06's gap. In our three tests on gaps that end in an empty f level, HSE06 without spin–orbit coupling lay 0 to 1.1 eV above the measured optical gap.", "Coordinates of k are in the reciprocal axes of the conventional cell.", "The remaining notes are on the crystal's structure and ground state.", "Few compounds of Pa have been made, so a missing competing phase is likelier than usual.", "r²SCAN puts Cu's and Ag's filled d levels too high, so such a compound's gap is typically 0.6 to 1.1 eV too narrow, and can close.", "With spin–orbit coupling a gap in r²SCAN is usually too narrow, so it needn't be nearer the real one than the gap without."], "caution": "Some of these results are doubtful; see the notes after them.", "values": {"refractive_index_at_long_wavelengths": 2.45, "electronic_permittivity": 6.01, "refractive_index_at_589_nm": 2.94, "refractive_index_at_589_nm_by_polarisation": {"at 30° from c": 2.44, "at 11° from a": 3.03, "along b": 3.31}, "birefringence_at_long_wavelengths": 0.363, "birefringence_at_589_nm": 0.87, "abbe_number": null, "onset_of_direct_absorption_at_1_per_μm_eV": 1.94, "onset_above_band_gap_eV": 0.21, "onset_of_direct_absorption_at_10_per_μm_eV": 2.34, "direct_absorption_at_589_nm_per_μm": 6.4, "efficiency_of_an_ideal_solar_cell_0.5_μm_thick_by_direct_absorption_percent": 23.0}, "structure": {"cell": {"a": 6.537, "b": 4.066, "c": 6.993, "beta": 108.13}, "sites": [["Na", "1a", 0, 0, 0], ["Na", "1e", 0.5, 0.5, 0], ["Ag", "1f", 0, 0.5, 0.5], ["Pa", "1g", 0.5, 0, 0.5], ["S", "2m", 0.2631, 0, 0.7317], ["S", "2n", 0.2683, 0.5, 0.2741]], "relaxed_in": "r²SCAN", "starting_structure": "a calculated one from the Alexandria database"}, "ground_state": {"method": "r²SCAN", "program": "dft", "energy_above_hull_meV_per_atom": 28, "magnetic_order": "none"}, "notes_on_the_results": {"notes": ["Every transition is moved up by 0.94 eV, which makes the least direct gap 1.75 eV, as in HSE06. That is also its band gap, to within 0.02 eV.", "The transition across r²SCAN's least direct gap, at the zone-boundary point k = (0.5, 0.5, −0.5), is weak: its Kane energy 2|p|²/m is 0.03 eV, as a mean over polarisations. No transition at that point up to 3.0 eV higher has a mean Kane energy of 1 eV.", "Some polarisation reaches 1 per μm at 1.79 eV, and at 2.29 eV all of them do, a spread of 0.49 eV. The first polarisation lies at 15° from a and the last perpendicular to the ab plane, 74° apart.", "Up to 9 eV, the mean ε₂, smoothed by 0.1 eV, has peaks of 3.7 at 2.6 eV, 6.5 at 6.0 eV and 6.7 at 7.5 eV.", "Light of 589 nm lies above the direct gap, so the index there is the real part of a complex one, which we haven't tested and which can change fast with the wavelength. The mean index doesn't rise from 656 nm to 486, where it is 2.78 and 2.75, so it has no Abbe number.", "Sunlight (AM1.5G) offers 21.5 mA/cm² above the band gap of 1.74 eV, of which a film 500 nm thick on a mirror, with no reflection at its front, absorbs 17.4. With only the radiative loss of a perfect absorber with that gap, a film's efficiency would be 23.0%. That is as uncertain as the absorption near the edge.", "The shift exceeds the gap that it corrects, so the strength of the absorption near the edge is uncertain. If p, d or f levels of Pa form a band edge, spin–orbit coupling mixes them, which can brighten a weak or forbidden transition, though not one that parity forbids, and can shrink the spread between polarisations. r²SCAN misplaces the f levels of Pa, so the transitions from or to them are unreliable.", "Spin–orbit coupling, which is left out, narrows the least direct gap by 0.15 eV, and may move the onsets by as much."]}, "run_times": {"this_property": ["HSE06 single point with band energies (8 atoms, 96 k-points, bands at 7 k-points): 2.4 min on 16 vCPUs (Intel Xeon).", "r²SCAN single point with independent-particle optics (8 atoms, 180 k-points, 83 bands, k·p interpolation between the k-points): 53 s on 4 vCPUs (Intel Xeon).", "r²SCAN single point with independent-particle optics (8 atoms, 180 k-points, 1 k-point for the optics, 25 empty bands): 22 s on 4 vCPUs (Intel Xeon).", "Together these used 44 vCPU-minutes."]}}